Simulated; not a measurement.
{"formula": "InGa2Sb3", "space_group": "Cc", "property": "dielectric response", "method": {"name": "r²SCAN perturbation theory for the field, and r²SCAN+rVV10 finite displacements for the vibrations, at 0 K", "program": "dft", "known_error": "In our tests against measurements, in r²SCAN, electronic permittivities of main-group and closed-shell compounds were typically 4% too high (65 crystals), and static ones under 20 were 4% off (85, mostly measured at room temperature)."}, "notes": ["In our tests on crystals that have gaps under 1.5 eV and no Pb or Bi, the electronic permittivity was up to 40% off.", "The indices and the reflectance, at normal incidence, hold well below the gap and above the vibrations, and the polarisability is by Clausius and Mossotti's relation. A single permittivity is a mean over directions, and the single index and the reflectance follow from the mean electronic permittivity. The principal indices are listed lowest first, and the birefringence is their spread.", "Tensors have x along a and y in the plane of a and b, and a Born tensor is that of the atom at its site's listed position, with a row for each direction of the field. An element's sites are numbered in the structure's order.", "The listed frequencies are harmonic, at Γ and transverse, with each degenerate set given once. Stability away from Γ wasn't calculated.", "The static permittivity is for a cell that keeps its shape, so it leaves out any part from a piezoelectric strain.", "The remaining notes are on the crystal's structure and ground state.", "The ground state's two gaps alone don't show whether spin–orbit coupling has inverted the bands.", "With spin–orbit coupling a gap in r²SCAN+rVV10 is usually too narrow, unless the bands are inverted, so it needn't be nearer the real one than the gap without."], "caution": "Some of these results are doubtful; see the notes after them.", "values": {"static_permittivity": 17.1, "electronic_permittivity": 15.7, "ionic_permittivity": 1.45, "refractive_index": 3.96, "principal_refractive_indices": [3.96, 3.961, 3.962], "birefringence": 0.002, "reflectance_below_the_gap": 0.356, "electronic_polarisability_Å3_per_formula_unit": 36.1, "static_permittivity_tensor": [[17.1, 0, 0], [0, 17.1, 0], [0, 0, 17.2]], "electronic_permittivity_tensor": [[15.7, 0, 0], [0, 15.7, 0], [0, 0, 15.7]], "born_charges_e": [{"site": "In", "mean": 2.1, "tensor": [[2.08, 0, 0.03], [0.01, 2.13, 0.04], [0.01, -0.05, 2.1]]}, {"site": "Ga1", "mean": 1.81, "tensor": [[1.85, -0.05, -0.06], [0.02, 1.77, 0.03], [-0.04, -0.02, 1.81]]}, {"site": "Ga2", "mean": 1.84, "tensor": [[1.82, 0.05, 0.06], [-0.03, 1.85, -0.03], [0.06, 0.06, 1.86]]}, {"site": "Sb1", "mean": -2.0, "tensor": [[-2.04, 0.02, 0], [0.03, -2.03, -0.05], [-0.01, -0.01, -1.92]]}, {"site": "Sb2", "mean": -1.87, "tensor": [[-1.85, 0.04, -0.12], [0.03, -1.85, -0.02], [-0.12, 0, -1.93]]}, {"site": "Sb3", "mean": -1.89, "tensor": [[-1.86, 0.01, 0.09], [0, -1.87, -0.04], [0.11, -0.01, -1.92]]}], "infrared_active_frequencies_cm-1": [39, 39, 49, 53, 60, 63, 73, 74, 78, 80, 132, 134, 136, 139, 147, 163, 163, 168, 168, 178, 182, 195, 196, 200, 202, 204, 207, 208, 214, 215, 216, 220, 220], "permittivity_that_each_adds": [0.0, 0.0, 0.0, 0.01, 0.01, 0.01, 0.01, 0.01, 0.0, 0.0, 0.01, 0.0, 0.0, 0.0, 0.0, 0.02, 0.03, 0.0, 0.04, 0.03, 0.11, 0.03, 0.02, 0.07, 0.0, 0.02, 0.01, 0.05, 0.16, 0.11, 0.22, 0.21, 0.27], "other_optical_frequencies_cm-1": [], "highest_polar_longitudinal_frequency_cm-1": 226}, "structure": {"cell": {"a": 7.64, "b": 13.249, "c": 7.629, "beta": 109.3}, "sites": [["In", "4a", 0, 0.0855, 0], ["Ga", "4a", 0.0002, 0.4168, -0.0002], ["Ga", "4a", 0.4995, 0.246, 0.9993], ["Sb", "4a", 0.3652, 0.4079, 0.1119], ["Sb", "4a", 0.3684, 0.2412, 0.6294], ["Sb", "4a", 0.3898, 0.0817, 0.1312]], "relaxed_in": "r²SCAN+rVV10", "starting_structure": "a calculated one from the Alexandria database"}, "ground_state": {"method": "r²SCAN+rVV10", "program": "dft", "energy_above_hull_meV_per_atom": 7, "magnetic_order": "none"}, "notes_on_the_results": {"notes": ["The least direct gap is only 0.32 eV in r²SCAN+rVV10, whose gaps are usually too narrow, so the electronic permittivity and the figures that grow with it may be too large. In our tests r²SCAN's ε∞ was 7% above measurement in GaAs, but 29% in Cu₂O, whose band edge has d states.", "Of the 1.45 that the ions add to the mean permittivity, 0.27 comes from the vibration at 220 cm⁻¹ (kinetic energy 60% Ga and 40% Sb), 0.22 from that at 216 cm⁻¹ (61% Ga and 38% Sb) and 0.21 from that at 220 cm⁻¹ (60% Ga and 39% Sb). The lowest vibration that adds 0.1 or more is at 182 cm⁻¹ (54% Sb and 45% In), and adds 0.11. The polar vibrations' mean frequency, weighted by what each adds and taken over inverse squares, is 206 cm⁻¹. That leaves out those under 163 cm⁻¹, which together add only 0.06.", "The lowest optical vibration's kinetic energy is 55% Sb, 26% In and 19% Ga, and the highest one's 60% Ga and 40% Sb.", "Spin–orbit coupling more than halves the gap in r²SCAN+rVV10, so these values, which leave it out, may be far off.", "The remaining notes are on the crystal's structure and ground state.", "In r²SCAN+rVV10, a gap as narrow as this crystal's is often half the real one, or less."]}, "run_times": {"this_property": ["r²SCAN+rVV10 finite-difference Γ-point phonons with their ground state (12 atoms, 5×5×5 k-mesh): 7.5 min on 16 vCPUs (AMD EPYC).", "r²SCAN DFPT permittivity and Born charges with their ground state (12 atoms, 5×5×5 k-mesh, further k-points of its own for the field's response): 4.3 min on 16 vCPUs (AMD EPYC).", "Together these used 3.1 vCPU-hours."]}}